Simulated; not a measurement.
{"formula": "HgS2O7", "space_group": "P2_1/c", "property": "effective masses", "method": {"name": "r²SCAN without spin–orbit coupling or phonons, as the bare bands' conductivity masses, averaged over each edge's carriers at 300 K", "program": "The DFT code and BoltzTraP2 26.3.1", "known_error": "We have no test on bands as narrow as its holes', whose masses depend strongly on the functional, and whose real carriers often hop as small polarons, while in our tests the electrons' masses of 12 semiconductors were 8% off HSE06's."}, "notes": ["A carrier's mass is the harmonic mean over directions.", "The distance to the next band is the least at one k-point, among the states within 0.1 eV of the edge.", "Spin–orbit coupling on its heavy atoms can change the masses markedly.", "Coordinates of k are in the reciprocal axes of the conventional cell.", "The remaining notes are on the crystal's structure and ground state.", "The gap in r²SCAN is typically 20 to 30% too narrow, by our tests."], "values": {"electron_mass_mₑ": 1.1, "electron_masses_by_direction_mₑ": {"at 4° from the normal to the ab plane": 0.94, "at 4° from a": 1.1, "along b": 1.2}, "electron_density_of_states_mass_mₑ": 1.0, "effective_density_of_conduction_states_at_300_K_per_cm3": 2.5e+19, "conduction_bottom_at": "Γ", "distance_to_the_next_conduction_band_eV": 0.17, "hole_mass_mₑ": 4.7, "hole_masses_by_direction_mₑ": {"at 2° from the normal to the ab plane": 2.9, "along b": 6.7, "at 2° from a": 6.8}, "hole_density_of_states_mass_mₑ": 6.5, "effective_density_of_valence_states_at_300_K_per_cm3": 4.2e+20, "valence_top_at": "near k = (0.29, 0, −0.24)", "distance_to_the_next_valence_band_eV": 0.0}, "structure": {"cell": {"a": 5.225, "b": 13.029, "c": 9.611, "beta": 120.54}, "sites": [["Hg", "4e", 0.1398, 0.1573, 0.326], ["S", "4e", 0.2647, 0.6777, 0.5944], ["S", "4e", 0.3632, 0.0196, 0.6915], ["O", "4e", 0.0176, 0.1687, 0.0547], ["O", "4e", 0.2049, 0.5159, 0.2699], ["O", "4e", 0.2233, 0.1068, 0.5853], ["O", "4e", 0.2467, 0.7383, 0.7168], ["O", "4e", 0.3161, 0.5598, 0.6614], ["O", "4e", 0.4504, 0.5615, 0.1202], ["O", "4e", 0.4821, 0.2023, 0.9225]], "relaxed_in": "r²SCAN", "starting_structure": "a calculated one from the Materials Project"}, "ground_state": {"method": "r²SCAN", "program": "dft", "energy_above_hull_meV_per_atom": 0, "magnetic_order": "none"}, "run_times": {"this_property": ["r²SCAN single point with band energies, 7 runs (40 atoms, 24 k-points): from 6 s (bands at 1 k-point) to 1.7 min (bands at 320 k-points) on 16 vCPUs (AMD EPYC), summing to 4.8 min.", "BoltzTraP2, band interpolation and Boltzmann transport (40 atoms, 10 bands, 518 irreducible k-points): 17 s on 4 vCPUs (AMD EPYC).", "Together these used 78 vCPU-minutes."]}}